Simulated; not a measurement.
{"formula": "NaMgF3", "space_group": "Pnma", "property": "the bulk modulus, at the volume where the RPA's energy is least", "method": {"name": "the RPA on the bulk modulus, starting from the crystal as relaxed in r²SCAN", "program": "VASP 6.6.1; our DFT code", "by_quantity": ["bulk modulus: RPA; on PBEsol's orbitals, and not r²SCAN's"], "in_general": "Exact exchange plus correlation in the random-phase approximation (RPA), on r²SCAN's orbitals (usually PBEsol's with Na), at five volumes, without vibrations. The ground state's method gives the curve's shape. Against measurements listed by Goldzak et al. (2022) and Levämäki et al. (2014), it missed on average by 2% for seven simple insulators, 4% for ten nonmagnetic transition metals and 7% for five soft metals. r²SCAN missed by 3, 8 and 6%. VASP gives the exchange and correlation energies, or our DFT code for a soft metal, and the other repeats them only in a separate check. Our own scripts choose the cells, combine and extrapolate the runs, and fit the curve.", "caveats": ["The error is judged from the energies' scatter and their changes with the settings, and from the error of the volume, on which a modulus depends steeply. It leaves out the RPA's own error."]}, "notes": ["The error is judged from the energies' scatter and their changes with the settings, and from the error of the volume, on which a modulus depends steeply. It leaves out the RPA's own error. The calculations went as far as 18 k-points, with reduced cutoffs on the finest mesh."], "structure": {"cell": {"a": 5.483, "b": 7.623, "c": 5.319}, "sites": [["Na", "4c", 0.0524, 0.25, 0.486], ["Mg", "4a", 0, 0, 0], ["F", "4c", 0.469, 0.25, 0.5951], ["F", "8d", 0.204, 0.5498, 0.7011]], "relaxed_in": "r²SCAN", "starting_structure": "a measured one from the Crystallography Open Database"}, "values": {"bulk_modulus_by_the_RPA_in_GPa": 77}, "notes_on_the_results": {"notes": ["VASP calculated the energy by the RPA, with exact exchange, on PBEsol's orbitals, at 9.10, 10.06, 11.12, 12.29 and 13.58 Å³ per atom. The cell's shape changes as it does under a slight pressure in r²SCAN. At each volume, r²SCAN relaxed the atoms.", "Bulk modulus by the RPA: 77 ± 9 GPa, at zero pressure and without vibrations. That is at 11.20 Å³ per atom, where its energy is least.", "From the same cells r²SCAN gives 78 GPa, at its own 11.12 Å³ per atom. The two methods' own moduli differ by no more than the error, so this doesn't settle which is the larger.", "At those volumes the RPA's energy lies 135, 33, 0, 17 and 83 meV per atom above the lowest of them, and r²SCAN's figures are 126, 29, 0, 25 and 92.", "r²SCAN's curve is scaled and tilted to fit the RPA's energies, which scatter about it by 2.2 meV per atom. The symmetry is kept, so nothing here tests whether the crystal is stable."], "on_the_method": {"uncertainty_of_the_calculation": {"bulk modulus": "8.0 GPa"}}}, "run_times": {"this_calculation": ["Our DFT code, r²SCAN relaxation in a fixed cell, 5 runs (20 atoms, 200 k-points): from 19 s (4 steps) to 48 s (10 steps) on 16 vCPUs, summing to 2.5 min.", "Our DFT code, r²SCAN relaxation in a fixed cell, 2 runs (20 atoms, 200 k-points): 7 s (4 steps) and 8 s (5 steps) on one H100 GPU.", "Our DFT code, r²SCAN relaxation in a fixed cell (20 atoms, 200 k-points, 4 steps): 2.2 min on 4 vCPUs (Intel Xeon Platinum 8375C)."]}}